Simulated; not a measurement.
{"formula": "CeFe2GeO6", "space_group": "C2/m", "property": "band gap", "method": {"name": "HSE06, without phonons or spin–orbit coupling", "program": "dft", "known_error": "In our tests on 44 magnetic insulators of 3d metals, HSE06 missed the measured gap, mostly an edge of absorption, by 0.7 eV on average, and was usually too wide."}, "notes": ["Whether the gap is direct is judged in the zone of the magnetic cell, which is twice as large as the crystal's primitive cell and folds its bands.", "The remaining notes are on the crystal's structure and ground state.", "r²SCAN+U can choose the wrong magnetic order, or give one to a crystal that really has none."], "structure": {"cell": {"a": 9.33, "b": 5.679, "c": 5.223, "beta": 122.71}, "sites": [["Ce", "2a", 0, 0, 0], ["Fe", "4i", 0.2586, 0, 0.7188], ["Ge", "2d", 0, 0.5, 0.5], ["O", "4i", 0.2767, 0, 0.1064], ["O", "8j", 0.0857, 0.2695, 0.361]], "relaxed_in": "r²SCAN+U (U = 1 eV on Ce and 2.5 eV on Fe)", "starting_structure": "a calculated one from the Alexandria database"}, "values": {"band_gap_eV": 2.02, "gap_type": "indirect", "least_direct_gap_eV": 2.08, "sizes_of_the_largest_moments_within_atomic_spheres_μB": {"Fe": 3.3}}, "ground_state": {"method": "r²SCAN+U", "program": "dft", "energy_above_hull_meV_per_atom": 216, "band_gap_eV": 1.13, "magnetic_order": "antiferromagnetic"}, "run_times": {"this_property": ["HSE06 single point with band energies (20 atoms, 36 k-points, bands at 6 k-points, spin-polarised): 5.0 min on 16 vCPUs (Intel Xeon)."]}}